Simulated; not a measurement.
{"step": "NH3* → NH2* + H*", "covered_by": "CH2CHCH2*, 2 in the cell, or 2.0 a nm²", "face": "Rh(111)", "about": "Part of a network of reactions for the thermal atomic layer deposition of Rh on itself. The slab was cut from the crystal at rev-vdW-DF2's lattice (a = 3.811 Å), and is 6.6 Å thick, with its lowest 50% of atoms held. In rev-vdW-DF2's tests of this slab with Cl, CO and an adatom, a finer k-mesh than the energies' moved an energy of adsorption by up to 0.01 eV (0.6%), a wider cell (where the site was the same) by 0.04 eV (2.1%), and more held layers by 0.06 eV (3.0%), where the percentages are of those energies' mean size. The clean slab has no moment in rev-vdW-DF2, but r²SCAN+rVV10 has a magnetic state that is 3 meV an atom lower, which isn't used.", "method": "Plane-wave PAW DFT in our DFT code. rev-vdW-DF2 made the structures and vibrations, from starts that learned potentials proposed, and r²SCAN+rVV10, optB88-vdW and RPBE are single points on those structures. optB88-vdW is close kin to rev-vdW-DF2, so their agreement shows little. RPBE has no dispersion, so it binds large fragments too weakly, to the slab and to each other. A star marks what is adsorbed. Energies are electronic, with no zero-point energy unless they say so. PET-MAD ran with D3 dispersion. The slab is Rh64, with its lowest 32 atoms held, in a cell of 1.01 nm² by 22.5 Å, with a dipole correction. Its k-mesh is 2×2 shifted for structures and 3×3 shifted for energies, which are extrapolated from a Gaussian smearing of 0.2 eV. Each energy had a search for lower electronic states. rev-vdW-DF2's also tested for a magnet, and the other methods have spin only where it found one. In a bond or a structure the slab's atoms are marked (s) and the layer's (l), and z is from the slab's highest atom under the layer alone. Atoms count as bonded within 1.22 times the sum of their covalent radii plus 0.1 Å, and hollows of different stacking aren't told apart. Wavenumbers are with the slab held still, so by the reduced mass the stretch of a bond to one of its atoms is too low, by up to about half where that atom is much the lighter. The layer is held still too, so the stretch of a heavy atom's bond to one of its light atoms can be several times too low. The layer's copies are spectators, and whatever the equation names is added to them. Every structure has that same count, which stay whole on the slab but are arranged anew, and its energy is taken against the layer alone, as its own search arranged it, which needn't be the lowest way. What is added can squeeze the spectators into the rest of a small cell, which can cost more than on a wide face at this coverage. Only a metal atom that is added, bare or in a complex, may bond to spectators, and not if one of its ligands is their like. Any other bond to one counts as another species, and so as another step. Whether such a layer would form, or last at a process's temperature, isn't tested here. Each reactant and product is at its lowest found, in a cell of its own with the whole layer.", "the_layer_alone_in_rev-vdW-DF2": {"copies_by_their_bonds": {"C to 1 Rh (×3)": 2}}, "search": "The learned potential PET-MAD began 18 scans and 40 guesses with the bonds half made, tried tops in 64 further arrangements of the spectators, and refined the lowest. DFT tried 3 of its lowest paths, and a lower one may exist. Moves between sites, of the spectators too, are taken to be faster than the step.", "known_errors": ["Against 15 barriers of small molecules on Ru, Rh, Ir and NiAl, derived from measurements (three are those of functionals that match molecular beams, one of them RPBE), the mean absolute error was 0.41 eV (46% of the mean size) in rev-vdW-DF2, 0.50 (55%) in r²SCAN+rVV10, 0.35 (39%) in optB88-vdW and 0.16 (18%) in RPBE. On average rev-vdW-DF2 put the 7 from the gas 0.56 eV (77%) too low, the 5 splittings on the surface 0.29 eV (31%) too low and the 3 recombinations 0.28 eV (22%) too high. In rev-vdW-DF2, 29 differences between them of over 0.2 eV (0.87 on average) were 58% off, and 86% had the right sign. So rev-vdW-DF2 missed our pass mark (0.2 eV and 25%, with differences under 50% off and 85% right in sign). RPBE met it. Trends between faces are barely tested. No measured case had a halogen, a precursor or a large ligand, or was on Mo or a silicide.", "That check is of clean faces. Among spectators only two values were checked, water's binding among O on Ru and CO's barrier to burning among O on Rh (with 0.44 of a layer, against the measured 0.5), and the mean absolute error was 0.18 eV (20% of the mean size) in rev-vdW-DF2, 0.33 (37%) in r²SCAN+rVV10, 0.18 (21%) in optB88-vdW and 0.27 (30%) in RPBE. These are too few for a pass.", "A lower arrangement may exist. A fragment that is no step's reactant has seldom had such a start.", "Of 161 random states and tops on covered faces, a search twice as long from another seed found one lower by over 0.1 eV for 29 (18%), by 1.12 eV at most, and only a higher one for 25. It found one for 1 of the 2 that had none.", "In 14 random cases with no spin in the narrower cells, VASP's r²SCAN+rVV10 gave the saddles' heights over their two ends within 0.008 eV of this program's on average (1.0% of their mean size), and 0.04 eV at worst."], "outcome": "The top is a saddle that was converged on DFT's forces, with a negative curvature along its mode. DFT relaxations from its two sides gave the structures before and after it. Those could stop at 0.05 eV/Å, so either may be a shelf and no true minimum.", "top_above_the_reactants_eV": {"covered": {"rev-vdW-DF2": 1.29, "r²SCAN+rVV10": 1.33, "optB88-vdW": 1.33, "RPBE": 1.39, "range": "0.10 eV, 7% of their mean size (0.04 eV without RPBE)"}, "clean": {"rev-vdW-DF2": 1.37, "r²SCAN+rVV10": 1.38, "optB88-vdW": 1.42, "RPBE": 1.52}}, "top_above_the_free_molecule_eV": {"covered": {"rev-vdW-DF2": 0.38, "r²SCAN+rVV10": 0.31, "optB88-vdW": 0.42, "RPBE": 1.04, "range": "0.73 eV, 136% of their mean size (0.11 eV without RPBE)", "signs": "agree"}, "clean": {"rev-vdW-DF2": 0.23, "r²SCAN+rVV10": 0.12, "optB88-vdW": 0.29, "RPBE": 0.93}}, "top_above_the_products_eV": {"covered": {"rev-vdW-DF2": 1.28, "r²SCAN+rVV10": 1.43, "optB88-vdW": 1.26, "RPBE": 1.19, "range": "0.24 eV, 19% of their mean size (0.17 eV without RPBE)"}, "clean": {"rev-vdW-DF2": 1.23, "r²SCAN+rVV10": 1.33, "optB88-vdW": 1.24, "RPBE": 1.22}}, "reaction_energy_eV": {"covered": {"rev-vdW-DF2": 0.0, "r²SCAN+rVV10": -0.1, "optB88-vdW": 0.07, "RPBE": 0.2, "range": "0.30 eV, of values near zero (0.17 eV without RPBE)", "signs": "differ"}, "clean": {"rev-vdW-DF2": 0.13, "r²SCAN+rVV10": 0.05, "optB88-vdW": 0.19, "RPBE": 0.29}}, "rise_of_the_top_from_the_clean_face_eV": {"rev-vdW-DF2": 0.15, "r²SCAN+rVV10": 0.19, "optB88-vdW": 0.12, "RPBE": 0.11, "range": "0.08 eV, 56% of their mean size (0.07 eV without RPBE)", "signs": "agree"}, "rates": {"about": "By transition-state theory, at kT/h over the highest in free energy of the top and the two sides, with no tunnelling, diffusion or count of equivalent paths. Where two fragments meet, a constant is per site, and is to be multiplied by both coverages. The adsorbate's atoms vibrate harmonically on a rigid slab, with imaginary modes and those under 50 cm⁻¹ raised to that, which understates the entropy of what is loosely bound. They leave out the layer's own vibrations and the entropy of its arrangements.", "°C": [200, 300, 400], "forward": {"rev-vdW-DF2_zero_point_change_to_the_top_eV": -0.27, "rev-vdW-DF2_prefactor_over_the_top_at_300_°C_per_s": "3.8e+12", "log10_rate_constant_per_s": {"rev-vdW-DF2": [1.7, 3.6, 5.1], "r²SCAN+rVV10": [1.2, 3.2, 4.7], "optB88-vdW": [1.2, 3.3, 4.7], "RPBE": [0.6, 2.7, 4.3], "range": [1.1, 0.9, 0.8], "range_without_RPBE": [0.5, 0.4, 0.4]}}, "backward": {"rev-vdW-DF2_zero_point_change_to_the_top_eV": -0.12, "rev-vdW-DF2_prefactor_over_the_top_at_300_°C_per_s": "5.2e+13", "log10_rate_constant_per_s": {"rev-vdW-DF2": [1.2, 3.5, 5.1], "r²SCAN+rVV10": [-0.4, 2.2, 4.0], "optB88-vdW": [1.4, 3.7, 5.3], "RPBE": [2.2, 4.3, 5.8], "range": [2.6, 2.1, 1.8], "range_without_RPBE": [1.8, 1.5, 1.3]}}, "from_the_gas": {"about": "Of an ideal gas that is trapped at every collision, and then either leaves or takes this step, on 15 sites a nm². It assumes a free way to where the path begins, which may be a ready hole in the layer, so the real chance may be orders of magnitude lower.", "collisions_per_site_and_s_at_10_Pa": [20000.0, 18000.0, 16000.0], "log10_chance_per_collision_if_the_way_in_is_free": {"rev-vdW-DF2": [-5.1, -4.6, -4.2], "r²SCAN+rVV10": [-4.3, -3.9, -3.6], "optB88-vdW": [-5.5, -4.9, -4.4], "RPBE": [-12.1, -10.4, -9.1], "range": [7.8, 6.5, 5.5], "range_without_RPBE": [1.2, 1.0, 0.8]}}}, "in_rev-vdW-DF2": {"apart": {"NH3*": "N to 1 Rh", "H*": "H to 3 Rh", "NH2*": "N to 2 Rh"}, "along_the_path": {"before": {"eV_against_the_top_on_the_structures_mesh": -1.25, "parting_N1–H2_Å": 1.02, "bonded": "N to 1 Rh"}, "top": {"eV_against_the_top_on_the_structures_mesh": 0.0, "parting_N1–H2_Å": 1.66, "bonded": "N to 1 Rh; H to 2 Rh"}, "after": {"eV_against_the_top_on_the_structures_mesh": -1.22, "parting_N1–H2_Å": 2.98, "bonded": "N to 2 Rh; H to 3 Rh"}}, "at_the_top": {"bonds_to_the_slab_Å": {"N1–Rh(s)": [2.01], "H2–Rh(s)": [1.82, 1.85]}, "own_bonds_Å": {"N1–H3": 1.02, "N1–H4": 1.02}, "bader_charge_e": -0.2, "bader_charges_e": {"N1": -0.97, "H2": 0.05, "H3": 0.36, "H4": 0.36}, "work_function_eV": {"the_layer_alone": 4.41, "with_it": 4.12}, "wavenumbers_cm-1": "840i 112 169 342 378 465 564 659 905 1427 3357 3486", "to_the_nearest_spectators_Å": ["H2–H(l) 2.52", "H3–H(l) 2.95"], "structure_Å": "N1 0.00 0.00 1.85; H2 -1.24 0.75 1.03; H3 -0.34 -0.78 2.41; H4 0.50 0.69 2.41; Rh(s) 0.53 -0.28 -0.08; Rh(s) -2.21 -0.26 -0.17; Rh(s) -0.85 2.08 -0.16; H(l) -2.89 2.01 2.45; H(l) -2.42 -2.87 2.46"}}, "run_times": ["a search for a fragment's layers with the learned potential PET-MAD (136 atoms): 3,012 s on 16 vCPUs (AMD EPYC).", "anneals by molecular dynamics, and relaxations with a learned potential, and not DFT (80 atoms): 85 s on one shared H100.", "relaxations with a learned potential, and not DFT (80 atoms): 2 s on one shared H100.", "rev-vdW-DF2 relaxation of a slab in our DFT code, 5 runs (80 atoms): 67 to 133 s each on 16 vCPUs (AMD EPYC).", "rev-vdW-DF2 single point on a slab in our DFT code, with a search for lower electronic states, 4 runs (80 to 84 atoms): 34 to 1,005 s each on 16 vCPUs (AMD EPYC, Intel Xeon).", "a search for a fragment's poses with the learned potential PET-MAD (68 atoms): 59 s on 16 vCPUs (AMD EPYC).", "a search for a step's saddles with the learned potential PET-MAD, 2 runs (68 to 84 atoms): 921 to 1,950 s each on 16 vCPUs (AMD EPYC, Intel Xeon).", "a search for a fragment's poses among spectators with the learned potential PET-MAD (84 atoms): 248 s on 16 vCPUs (AMD EPYC).", "rev-vdW-DF2 search for a saddle and its ends in our DFT code, with the learned potential PET-MAD choosing the steps (84 atoms): 830 s on 16 vCPUs (Intel Xeon).", "r²SCAN+rVV10 single point on a slab in our DFT code, with a search for lower electronic states, 2 runs (80 to 84 atoms): 151 to 276 s each on 16 vCPUs (AMD EPYC).", "optB88-vdW single point on a slab in our DFT code, with a search for lower electronic states, 2 runs (80 to 84 atoms): 52 to 59 s each on 16 vCPUs (AMD EPYC).", "RPBE single point on a slab in our DFT code, with a search for lower electronic states, 2 runs (80 to 84 atoms): 37 to 77 s each on 16 vCPUs (AMD EPYC, Intel Xeon).", "rev-vdW-DF2 force constants of an adsorbate by finite differences in our DFT code (84 atoms): 239 s on 16 vCPUs (AMD EPYC)."]}